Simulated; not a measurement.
{"formula": "CuBF4", "space_group": "P2_1/c", "property": "spin–orbit splittings at the band edges", "method": {"name": "r²SCAN with spin–orbit coupling", "program": "dft", "known_error": "In our tests on 11 semiconductors with no atom heavier than tellurium, r²SCAN's split-off energies were typically 5% under the measured ones (in Carrier and Wei, arXiv:cond-mat/0403409), while its gaps are usually too narrow, and its spin splittings have had only one test against measurement (Sakano et al., arXiv:1205.3005)."}, "notes": ["The bands, and so the gap, were made self-consistent with spin–orbit coupling, with no atom moved.", "The crystal has an inversion, which with time reversal keeps every level twofold, so no band's spins are split.", "Coordinates of k are in the reciprocal axes of the conventional cell.", "The remaining notes are on the crystal's structure and ground state.", "r²SCAN puts Cu's and Ag's filled d levels too high, so such a compound's gap is typically 1 to 2 eV too narrow, and can close."], "structure": {"cell": {"a": 4.737, "b": 9.16, "c": 7.299, "beta": 115.96}, "sites": [["Cu", "4e", 0.0208, 0.0301, 0.1761], ["B", "4e", 0.3198, 0.1755, 0.6499], ["F", "4e", 0.0534, 0.1483, 0.4729], ["F", "4e", 0.3044, 0.0986, 0.8166], ["F", "4e", 0.3365, 0.1727, 0.1971], ["F", "4e", 0.4085, 0.6364, 0.8626]], "relaxed_in": "r²SCAN", "starting_structure": "a calculated one from the Alexandria database"}, "values": {"r²SCAN_gap_without_the_coupling_eV": 1.71, "r²SCAN_gap_with_the_coupling_eV": 1.7, "valence_top_at": "zone-boundary point k = (0.5, 0, 0)", "conduction_bottom_at": "Γ", "valence_spin_splitting_meV": 0, "valence_spin_splitting_coefficient_α_eV_Å": 0, "conduction_spin_splitting_meV": 0, "conduction_spin_splitting_coefficient_α_eV_Å": 0}, "ground_state": {"method": "r²SCAN", "program": "dft", "energy_above_hull_meV_per_atom": 70, "magnetic_order": "none"}, "notes_on_the_results": {"notes": ["Without the coupling, neither edge is a threefold level that lies clear of the other bands, so no split-off energy is given."]}, "run_times": {"this_property": ["r²SCAN+SOC single point with band energies (24 atoms, 40 k-points, with a search for the band edges over many further k-points): 20 s on 16 vCPUs (AMD EPYC)."]}}